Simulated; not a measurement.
{"formula": "SrAsSe2F", "space_group": "P4/nmm", "property": "phonon spectrum", "method": {"name": "harmonic phonons by finite displacements in r²SCAN+rVV10", "program": "Our DFT code for the forces and phonopy 4.13 for the interpolation, with our own scripts for the force constants and sums", "known_error": "In our tests of r²SCAN, 11 of 136 crystals with a measured structure had an imaginary mode, and in 7 crystals whose lowest mode was at 20i to 73i cm⁻¹, VASP's lay within 9 cm⁻¹ of it."}, "notes": ["The force constants are from frozen waves at 6 distinct wavevectors, on a superlattice that is at least 7 Å across.", "The LO–TO splitting is from Born charges and ε∞ found by perturbation theory in our DFT code with r²SCAN.", "The optical frequencies at Γ are without the shift of the longitudinal modes.", "The zone's boundary is listed only where a wave doubles the cell.", "The dispersion's lines are in the reciprocal axes of the conventional cell, and run from Γ up to the wave that doubles the primitive cell. A point with * is interpolated, which is least sure for the lowest branches, and can make a real mode imaginary. At ζ = 0 the longitudinal modes have their shift for that direction. On a superlattice under 10 Å across, a low mode with * can be off by half or more, as one was in our test of HfVGe.", "A negative frequency is an imaginary one."], "caution": "Some of these results are doubtful; see the notes after them.", "structure": {"origin_choice": 2, "cell": {"a": 3.935, "c": 14.116}, "sites": [["Sr", "2c", 0.25, 0.25, 0.1041], ["As", "2c", 0.25, 0.25, 0.6311], ["Se", "2c", 0.25, 0.25, 0.3962], ["Se", "2c", 0.25, 0.25, 0.7973], ["F", "2a", 0.75, 0.25, 0]], "relaxed_in": "r²SCAN+rVV10", "starting_structure": "a calculated one from the Alexandria database"}, "values": {"has_imaginary_modes": true, "most_imaginary_frequency_cm-1": -201, "most_imaginary_at": "Z", "highest_frequency_cm-1": 401, "optical_frequencies_at_gamma_cm-1": [-201, -201, -194, -194, 43, 43, 56, 56, 71, 73, 82, 82, 117, 134, 142, 142, 162, 162, 185, 244, 244, 245, 248, 292, 326, 326, 347], "highest_longitudinal_frequency_at_gamma_cm-1": 400, "frequencies_at_zone_boundary_cm-1": {"Z": [-201, -201, -194, -194, 20, 20, 33, 33, 40, 48, 60, 60, 82, 82, 93, 120, 129, 142, 142, 162, 162, 187, 244, 244, 245, 291, 298, 326, 326, 400], "M": [-150, -150, -143, -143, 85, 85, 90, 90, 95, 95, 96, 96, 106, 106, 111, 111, 123, 123, 173, 173, 205, 205, 208, 208, 251, 251, 263, 263, 356, 356], "A": [-150, -150, -143, -143, 86, 86, 92, 92, 93, 93, 95, 95, 106, 106, 111, 111, 123, 123, 173, 173, 205, 205, 208, 208, 251, 251, 263, 263, 356, 356], "X": [67, 67, 72, 72, 94, 94, 101, 101, 114, 114, 118, 118, 119, 119, 130, 130, 151, 151, 168, 168, 192, 192, 250, 250, 273, 273, 286, 286, 309, 309], "R": [70, 70, 72, 72, 85, 85, 106, 106, 114, 114, 118, 118, 119, 119, 131, 131, 151, 151, 168, 168, 192, 192, 249, 249, 273, 273, 286, 286, 309, 309]}, "dispersion_cm-1": {"(ζ, 0, 0)": {"ζ = 0": [-201, -194, -194, -51, 0, 0, 0, 43, 43, 56, 56, 71, 73, 82, 82, 117, 134, 142, 143, 162, 162, 185, 244, 245, 247, 248, 292, 326, 326, 347], "ζ = 1/4*": [-175, -141, -137, 19, 47, 61, 69, 70, 76, 88, 93, 95, 95, 98, 106, 120, 130, 137, 151, 162, 177, 211, 211, 256, 256, 265, 275, 302, 315, 323], "ζ = 1/2": [67, 67, 72, 72, 94, 94, 101, 101, 114, 114, 118, 118, 119, 119, 130, 130, 151, 151, 168, 168, 192, 192, 250, 250, 273, 273, 286, 286, 309, 309]}, "(ζ, ζ, 0)": {"ζ = 0": [-201, -194, -194, -51, 0, 0, 0, 43, 43, 56, 56, 71, 73, 82, 82, 117, 134, 142, 143, 162, 162, 185, 244, 245, 247, 248, 292, 326, 326, 347], "ζ = 1/4*": [-159, -154, -137, 33, 42, 64, 64, 71, 76, 90, 90, 92, 97, 112, 122, 138, 143, 152, 165, 166, 184, 218, 220, 237, 256, 259, 277, 309, 313, 343], "ζ = 1/2": [-150, -150, -143, -143, 85, 85, 90, 90, 95, 95, 96, 96, 106, 106, 111, 111, 123, 123, 173, 173, 205, 205, 208, 208, 251, 251, 263, 263, 356, 356]}, "(0, 0, ζ)": {"ζ = 0": [-201, -201, -194, -194, 0, 0, 0, 43, 43, 56, 56, 71, 82, 82, 85, 117, 134, 142, 142, 162, 162, 185, 244, 244, 245, 292, 298, 326, 326, 400], "ζ = 1/4*": [-201, -201, -194, -194, 13, 13, 22, 39, 39, 58, 58, 62, 82, 82, 90, 118, 132, 142, 142, 162, 162, 186, 244, 244, 245, 292, 298, 326, 326, 400], "ζ = 1/2": [-201, -201, -194, -194, 20, 20, 33, 33, 40, 48, 60, 60, 82, 82, 93, 120, 129, 142, 142, 162, 162, 187, 244, 244, 245, 291, 298, 326, 326, 400]}}, "density_of_states": {"bin_width_cm-1": 20, "percent_of_modes": [0, 1, 3, 8, 13, 10, 8, 7, 6, 5, 3, 2, 8, 4, 3, 3, 3, 2], "percent_imaginary": 11.4}, "mean_frequency_cm-1": null, "zero_point_energy_meV_per_atom": null, "vibrational_entropy_J_per_K_mol_atoms": null, "isochoric_heat_capacity_J_per_K_mol_atoms": null}, "ground_state": {"method": "r²SCAN+rVV10", "program": "our DFT code", "energy_above_hull_meV_per_atom": 58, "magnetic_order": "none"}, "notes_on_the_results": {"notes": ["There are imaginary modes at 4 of the 6 wavevectors that were calculated. The lowest calculated mode is 201i cm⁻¹ at Z. It has 50% of its kinetic energy on As and 50% on Se, and moves the atoms mostly perpendicular to c. So the crystal would distort at 0 K, unless zero-point motion prevents it. Heat can make such a structure stable, which harmonic phonons can't show.", "The sums over the modes don't count as values, since they need every mode to be real. With every imaginary mode, which is 11.4% of all, taken as a real one of the same size, the sums over the zone give a mean frequency of 159 cm⁻¹, a zero-point energy of 29.5 meV per atom, and at 298 K an entropy of 36.1 and a heat capacity of 23.5 J/(K·mol of atoms).", "The remaining notes are on the crystal's structure and ground state.", "In r²SCAN+rVV10, a gap as narrow as this crystal's is often half the real one, or less."]}, "run_times": {"this_property": ["Our DFT code, r²SCAN+rVV10 single point (10 atoms, 256 k-points): 34 s on 4 vCPUs (Intel Xeon).", "Our DFT code, r²SCAN+rVV10 single point, 31 runs: from 13 s (10 atoms, 256 k-points) to 1.8 min (20 atoms, 128 k-points) on 16 vCPUs, summing to 22 min.", "Our DFT code, r²SCAN DFPT permittivity and Born charges with their ground state (10 atoms, 196 k-points, 1,875-point k-mesh for the density and further k-points of its own for the field's response): 2.8 min on 16 vCPUs (Intel Xeon).", "phonopy, phonon spectrum and thermal properties from given force constants (10 atoms): 2 s on 4 vCPUs (AMD EPYC).", "phonopy, phonon density of states from given force constants (10 atoms): 1 s on 4 vCPUs (AMD EPYC).", "phonopy, phonon dispersion from given force constants (10 atoms): 1 s on 4 vCPUs (AMD EPYC).", "Together these used 6.7 vCPU-hours."]}}